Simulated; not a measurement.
{"formula": "Bi2Sn2O7", "space_group": "Fd-3m", "property": "core-level binding energy in X-ray photoemission", "of": {"line": "O 1s"}, "method": {"name": "HSE06 without the valence electrons' spin–orbit coupling, with a core electron taken out of one atom in a supercell of 88 atoms, and the valence electrons relaxed (ΔSCF)", "program": "dft", "known_error": "In our tests without moments, this calculation in HSE06 missed 25 measured lines of B to Ti by 0.45 eV on average, mostly on the low side."}, "notes": ["The hole leaves the supercell charged. The DFT code adds 0.36 eV for its periodic images, with the electrons' permittivity of 5.4 that it gives in r²SCAN.", "Counted from the valence band's top, an energy tells as much of that top as of the atom's charge, and a spectrum that is counted from the Fermi level would lie higher.", "The sites of O are numbered as the structure lists them, and a value without a site is the mean over its atoms.", "The energies are the calculation's own, with no measured line to set their scale. In the supercell, the DFT code's search for a lower state of the electrons was off. Satellites, vibrations and surfaces are left out.", "The remaining notes are on the crystal's structure and ground state.", "A real form can lie above another if it is made at high pressure or temperature. DFT can also misrank two forms, as r²SCAN puts rutile above anatase, and hcp Co above bcc.", "With spin–orbit coupling a gap in r²SCAN is usually too narrow, so it needn't be nearer the real one than the gap without."], "caution": "The crystal's structure or ground state is in some doubt; see the notes after the results.", "values": {"binding_energy_from_the_valence_band_top_eV": 526.74, "binding_energy_from_the_valence_band_top_by_site_eV": {"O1": 526.74, "O2": 526.74}, "counted_from": "the valence band's top"}, "structure": {"origin_choice": 2, "cell": {"a": 10.625}, "sites": [["Bi", "16c", 0, 0, 0], ["Sn", "16d", 0.5, 0.5, 0.5], ["O", "8a", 0.125, 0.125, 0.125], ["O", "48f", 0.4191, 0.125, 0.125]], "relaxed_in": "r²SCAN", "starting_structure": "a calculated one from the Materials Project"}, "ground_state": {"method": "r²SCAN", "program": "dft", "energy_above_hull_meV_per_atom": 22, "magnetic_order": "none"}, "notes_on_the_results": {"notes": ["The same calculation in plain r²SCAN gives a mean of 527.98 eV. Part of that difference is the core's own, and alike in all of the element's crystals.", "The remaining notes are on the crystal's structure and ground state.", "The crystal lies 22 meV per atom above another structure of this formula, one from OQMD in space group Cc.", "Without spin–orbit coupling, a wide gap in r²SCAN of an oxide of Bi is typically within about 10% of the measured edge of absorption."]}, "run_times": {"this_property": ["HSE06 single point (22 atoms, 16 k-points): 16 s on 16 vCPUs (AMD EPYC).", "r²SCAN DFPT permittivity and Born charges with their ground state (22 atoms, 3×3×3 k-mesh, 4×4×4 k-mesh for the field's response in a reduced basis): 83 s on 16 vCPUs (AMD EPYC).", "pydefect, image-charge correction: 2 s on 4 vCPUs (AMD EPYC).", "HSE06 ΔSCF core-level binding energy from a ground state and a spin-polarised core-hole run, 2 runs (88 atoms, 4 k-points): 8.2 to 18 min each on 32 vCPUs (AMD EPYC).", "r²SCAN single point (22 atoms, 16 k-points): 2 s on 4 vCPUs (AMD EPYC).", "r²SCAN ΔSCF core-level binding energy from a ground state and a spin-polarised core-hole run, 2 runs (88 atoms, 4 k-points): 43 to 48 s each on 16 vCPUs (AMD EPYC).", "Together these used 15 vCPU-hours."]}}